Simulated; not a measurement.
{"material": "Si₀.₄₃₇₅Ge₀.₅₆₂₅/Si₀.₈₁₂₅Ge₀.₁₈₇₅ on Si(001)", "family": "junctions of silicon, germanium and tin", "design": {"substrate": "Si", "face": "001", "first": "Si0.4375Ge0.5625", "second": "Si0.8125Ge0.1875"}, "junction": "Si₀.₄₃₇₅Ge₀.₅₆₂₅/Si₀.₈₁₂₅Ge₀.₁₈₇₅ on Si(001)", "substrate": "Si", "face": "001", "method": "VASP. Each layer is strained to the substrate's lattice and relaxed in r²SCAN+rVV10. Its band edges are HSE06's, plus the shift that spin–orbit coupling gives the valence edge in r²SCAN. A superlattice of the two, relaxed in r²SCAN, lines them up. An alloy's conduction edge is the centre of its lowest unfolded valley. Its valence edge comes from the centre of its cell's three top levels, split again by the standard three-band formula, with its parents' calculated splitting under this strain and the cell's own strength of spin–orbit coupling.", "check_against_measurements": {"summary": "Against 19 measured junctions on (001), the barrier for holes missed by 0.10 eV on average, which passed narrowly. Most were measured by only one laboratory each, 17 have pure silicon as one side, and only three differ in tin, by up to 10%. The four barriers for electrons all join silicon to alloys with at most 35% germanium, so those in germanium-rich or tin alloys are unchecked, as are junctions of germanium with its tin alloys, the (110) face and the gaps.", "properties": {"barrier for holes": {"bar": "met", "least_change_taken_as_resolved": "0.2 eV"}, "barrier for electrons": {"bar": "missed, with only four measured junctions against the six needed, though those were 0.05 eV off on average", "least_change_taken_as_resolved": "0.2 eV"}}}, "limits": "The atoms are at rest and the interfaces abrupt. Each layer is taken as coherent and uniform, whether or not it could be grown so. This method's gaps are mostly too small, by up to about 0.3 eV in cubic III–V compounds, 0.5 in cubic II–VI ones and 0.9 in ZnO, so it can close a narrow gap that is really open. Against the centre of the top levels in cells of 256 atoms, in r²SCAN without spin–orbit coupling, an alloy's valence edge was mostly within 0.04 eV, but up to 0.12 too low in alloys of very unlike anions, whose highest, partly localised level lay up to 0.18 above it. The small cell also mixes the valleys, so the conduction edge can lie 0.3 eV above the cell's lowest level, and is then uncertain by about 0.1.", "definition": "A barrier is the step in energy that a carrier meets in passing from the first layer into the second, as the mean of the superlattice's two interfaces. For electrons it is the second layer's conduction edge less the first's, and for holes the first layer's valence edge less the second's.", "barriers_eV": {"HSE06": {"electrons": -0.142, "holes": 0.358}, "HSE06 with spin–orbit coupling": {"electrons": -0.142, "holes": 0.389}}, "alignment_as_calculated": "of type II, with electrons in the second layer and holes in the first, whose edges lie 0.59 eV apart, though its smaller barrier is near enough to zero for the method's error to change the type", "first_layer": {"material": "Si0.4375Ge0.5625", "cell": "one special quasirandom structure of 32 atoms", "unstrained_a_by_Vegards_law_A": 5.555, "mean_strain_in_plane_percent": -2.21, "strain_along_growth_axis_percent": 1.36, "mean_tensile_stress_in_plane_GPa": -3.6, "mean_bond_lengths_A": {"Ge–Ge": 2.417, "Si–Ge": 2.376, "Si–Si": 2.338}, "band_gap_eV": {"HSE06": 0.798, "HSE06 with spin–orbit coupling": 0.733}, "HSE06_valleys_above_conduction_edge_eV": {"Δ": [0.0, 0.0, 0.31], "X": [0.14, 0.14, 0.43], "L": [0.56, 0.58, 0.57, 0.54], "Γ": [1.69]}, "splitting_of_top_two_valence_bands_from_its_parents_under_this_strain_eV": 0.1, "small_cells_own_highest_level_above_the_valence_edge_eV": 0.002, "structure_before_relaxing": {"cell_A": [[7.682, 0.0, 0.0], [0.0, 7.682, 0.0], [0.0, 0.0, 11.346]], "symbols": ["Si", "Ge", "Ge", "Si", "Si", "Si", "Ge", "Si", "Ge", "Ge", "Si", "Si", "Ge", "Ge", "Si", "Ge", "Ge", "Si", "Ge", "Si", "Ge", "Si", "Ge", "Ge", "Ge", "Ge", "Si", "Ge", "Ge", "Si", "Si", "Ge"], "positions_A": [[0.0, 0.0, 0.709], [1.92, 0.0, 2.127], [1.92, 1.92, 3.546], [0.0, 1.92, 4.964], [0.0, 0.0, 6.382], [1.92, 0.0, 7.801], [1.92, 1.92, 9.219], [0.0, 1.92, 10.637], [0.0, 3.841, 0.709], [1.92, 3.841, 2.127], [1.92, 5.762, 3.546], [0.0, 5.762, 4.964], [0.0, 3.841, 6.382], [1.92, 3.841, 7.801], [1.92, 5.762, 9.219], [0.0, 5.762, 10.637], [3.841, 0.0, 0.709], [5.762, 0.0, 2.127], [5.762, 1.92, 3.546], [3.841, 1.92, 4.964], [3.841, 0.0, 6.382], [5.762, 0.0, 7.801], [5.762, 1.92, 9.219], [3.841, 1.92, 10.637], [3.841, 3.841, 0.709], [5.762, 3.841, 2.127], [5.762, 5.762, 3.546], [3.841, 5.762, 4.964], [3.841, 3.841, 6.382], [5.762, 3.841, 7.801], [5.762, 5.762, 9.219], [3.841, 5.762, 10.637]]}, "structure_after_relaxing": {"cell_A": [[7.682, 0.0, 0.0], [0.0, 7.682, 0.0], [0.0, 0.0, 11.261]], "symbols": ["Si", "Ge", "Ge", "Si", "Si", "Si", "Ge", "Si", "Ge", "Ge", "Si", "Si", "Ge", "Ge", "Si", "Ge", "Ge", "Si", "Ge", "Si", "Ge", "Si", "Ge", "Ge", "Ge", "Ge", "Si", "Ge", "Ge", "Si", "Si", "Ge"], "positions_A": [[-0.029, 0.014, 0.704], [1.887, -0.02, 2.116], [1.914, 1.913, 3.576], [-0.008, 1.889, 4.97], [-0.001, -0.014, 6.335], [1.888, -0.023, 7.725], [1.882, 1.88, 9.151], [-0.01, 1.889, 10.579], [-0.0, 3.828, 0.676], [1.908, 3.864, 2.146], [1.884, 5.773, 3.544], [-0.007, 5.795, 4.918], [-0.03, 3.855, 6.305], [1.909, 3.861, 7.751], [1.911, 5.796, 9.122], [-0.007, 5.797, 10.524], [3.871, -0.016, 0.732], [5.795, -0.022, 2.117], [5.769, 1.88, 3.547], [3.85, 1.906, 4.947], [3.841, 0.012, 6.363], [5.793, -0.021, 7.725], [5.8, 1.914, 9.122], [3.849, 1.909, 10.552], [3.841, 3.858, 0.704], [5.774, 3.862, 2.145], [5.799, 5.797, 3.519], [3.848, 5.773, 4.888], [3.872, 3.826, 6.334], [5.775, 3.863, 7.749], [5.771, 5.77, 9.097], [3.848, 5.775, 10.494]]}}, "second_layer": {"material": "Si0.8125Ge0.1875", "cell": "one special quasirandom structure of 32 atoms", "unstrained_a_by_Vegards_law_A": 5.473, "mean_strain_in_plane_percent": -0.75, "strain_along_growth_axis_percent": 0.39, "mean_tensile_stress_in_plane_GPa": -1.2, "mean_bond_lengths_A": {"Ge–Ge": 2.424, "Si–Ge": 2.381, "Si–Si": 2.349}, "band_gap_eV": {"HSE06": 1.014, "HSE06 with spin–orbit coupling": 0.98}, "HSE06_valleys_above_conduction_edge_eV": {"Δ": [0.0, 0.0, 0.09], "X": [0.09, 0.09, 0.2], "L": [0.93, 0.92, 0.92, 0.93], "Γ": [2.13]}, "splitting_of_top_two_valence_bands_from_its_parents_under_this_strain_eV": 0.043, "small_cells_own_highest_level_above_the_valence_edge_eV": -0.001, "structure_before_relaxing": {"cell_A": [[7.682, 0.0, 0.0], [0.0, 7.682, 0.0], [0.0, 0.0, 11.024]], "symbols": ["Si", "Si", "Si", "Si", "Si", "Si", "Ge", "Si", "Si", "Ge", "Si", "Si", "Si", "Si", "Si", "Si", "Si", "Ge", "Ge", "Si", "Si", "Si", "Si", "Ge", "Si", "Si", "Si", "Si", "Si", "Si", "Si", "Ge"], "positions_A": [[0.0, 0.0, 0.689], [1.92, 0.0, 2.067], [1.92, 1.92, 3.445], [0.0, 1.92, 4.823], [0.0, 0.0, 6.201], [1.92, 0.0, 7.579], [1.92, 1.92, 8.957], [0.0, 1.92, 10.335], [0.0, 3.841, 0.689], [1.92, 3.841, 2.067], [1.92, 5.762, 3.445], [0.0, 5.762, 4.823], [0.0, 3.841, 6.201], [1.92, 3.841, 7.579], [1.92, 5.762, 8.957], [0.0, 5.762, 10.335], [3.841, 0.0, 0.689], [5.762, 0.0, 2.067], [5.762, 1.92, 3.445], [3.841, 1.92, 4.823], [3.841, 0.0, 6.201], [5.762, 0.0, 7.579], [5.762, 1.92, 8.957], [3.841, 1.92, 10.335], [3.841, 3.841, 0.689], [5.762, 3.841, 2.067], [5.762, 5.762, 3.445], [3.841, 5.762, 4.823], [3.841, 3.841, 6.201], [5.762, 3.841, 7.579], [5.762, 5.762, 8.957], [3.841, 5.762, 10.335]]}, "structure_after_relaxing": {"cell_A": [[7.682, 0.0, 0.0], [0.0, 7.682, 0.0], [0.0, 0.0, 10.989]], "symbols": ["Si", "Si", "Si", "Si", "Si", "Si", "Ge", "Si", "Si", "Ge", "Si", "Si", "Si", "Si", "Si", "Si", "Si", "Ge", "Ge", "Si", "Si", "Si", "Si", "Ge", "Si", "Si", "Si", "Si", "Si", "Si", "Si", "Ge"], "positions_A": [[0.023, -0.006, 0.666], [1.912, -0.001, 2.071], [1.917, 1.897, 3.459], [0.024, 1.92, 4.837], [-0.003, -0.007, 6.176], [1.914, -0.027, 7.531], [1.896, 1.924, 8.904], [-0.024, 1.921, 10.311], [-0.022, 3.849, 0.667], [1.914, 3.841, 2.072], [1.917, 5.784, 3.458], [-0.003, 5.761, 4.811], [0.004, 3.847, 6.176], [1.914, 3.869, 7.531], [1.896, 5.758, 8.904], [0.003, 5.762, 10.286], [3.817, -0.007, 0.707], [5.768, -0.029, 2.054], [5.764, 1.945, 3.459], [3.817, 1.92, 4.838], [3.845, -0.008, 6.187], [5.769, -0.0, 7.546], [5.786, 1.917, 8.906], [3.867, 1.921, 10.315], [3.863, 3.85, 0.707], [5.769, 3.869, 2.056], [5.765, 5.739, 3.458], [3.844, 5.761, 4.812], [3.838, 3.848, 6.187], [5.769, 3.841, 7.546], [5.785, 5.765, 8.905], [3.837, 5.762, 10.286]]}}, "superlattice_before_relaxing": {"cell_A": [[7.682, 0.0, 0.0], [0.0, 7.682, 0.0], [0.0, 0.0, 33.375]], "symbols": ["Si", "Ge", "Ge", "Si", "Si", "Si", "Ge", "Si", "Ge", "Ge", "Si", "Si", "Ge", "Ge", "Si", "Ge", "Ge", "Si", "Ge", "Si", "Ge", "Si", "Ge", "Ge", "Ge", "Ge", "Si", "Ge", "Ge", "Si", "Si", "Ge", "Si", "Ge", "Ge", "Si", "Ge", "Ge", "Si", "Si", "Ge", "Si", "Ge", "Si", "Ge", "Ge", "Si", "Ge", "Si", "Si", "Si", "Si", "Si", "Si", "Ge", "Si", "Si", "Ge", "Si", "Si", "Si", "Si", "Si", "Si", "Si", "Ge", "Ge", "Si", "Si", "Si", "Si", "Ge", "Si", "Si", "Si", "Si", "Si", "Si", "Si", "Ge", "Si", "Si", "Si", "Si", "Si", "Ge", "Si", "Si", "Si", "Ge", "Ge", "Si", "Si", "Si", "Si", "Si"], "positions_A": [[7.653, 0.014, 0.704], [1.887, 7.662, 2.116], [1.914, 1.913, 3.576], [7.674, 1.889, 4.97], [7.681, 7.668, 6.335], [1.888, 7.659, 7.725], [1.882, 1.88, 9.151], [7.672, 1.889, 10.579], [7.682, 3.828, 0.676], [1.908, 3.864, 2.146], [1.884, 5.773, 3.544], [7.675, 5.795, 4.918], [7.652, 3.855, 6.305], [1.909, 3.861, 7.751], [1.911, 5.796, 9.122], [7.675, 5.797, 10.524], [3.871, 7.666, 0.732], [5.795, 7.66, 2.117], [5.769, 1.88, 3.547], [3.85, 1.906, 4.947], [3.841, 0.012, 6.363], [5.793, 7.661, 7.725], [5.8, 1.914, 9.122], [3.849, 1.909, 10.552], [3.841, 3.858, 0.704], [5.774, 3.862, 2.145], [5.799, 5.797, 3.519], [3.848, 5.773, 4.888], [3.872, 3.826, 6.334], [5.775, 3.863, 7.749], [5.771, 5.77, 9.097], [3.848, 5.775, 10.494], [7.653, 0.014, 11.965], [1.887, 7.662, 13.377], [1.914, 1.913, 14.838], [7.674, 1.889, 16.231], [7.682, 3.828, 11.937], [1.908, 3.864, 13.407], [1.884, 5.773, 14.805], [7.675, 5.795, 16.179], [3.871, 7.666, 11.993], [5.795, 7.66, 13.378], [5.769, 1.88, 14.808], [3.85, 1.906, 16.208], [3.841, 3.858, 11.965], [5.774, 3.862, 13.407], [5.799, 5.797, 14.78], [3.848, 5.773, 16.149], [0.023, 7.676, 17.558], [1.912, 7.681, 18.963], [1.917, 1.897, 20.351], [0.024, 1.92, 21.728], [7.679, 7.675, 23.068], [1.914, 7.655, 24.422], [1.896, 1.924, 25.795], [7.658, 1.921, 27.203], [7.66, 3.849, 17.559], [1.914, 3.841, 18.963], [1.917, 5.784, 20.349], [7.679, 5.761, 21.703], [0.004, 3.847, 23.068], [1.914, 3.869, 24.422], [1.896, 5.758, 25.795], [0.003, 5.762, 27.178], [3.817, 7.675, 17.598], [5.768, 7.653, 18.946], [5.764, 1.945, 20.351], [3.817, 1.92, 21.73], [3.845, 7.674, 23.079], [5.769, 7.682, 24.438], [5.786, 1.917, 25.798], [3.867, 1.921, 27.207], [3.863, 3.85, 17.599], [5.769, 3.869, 18.947], [5.765, 5.739, 20.349], [3.844, 5.761, 21.704], [3.838, 3.848, 23.078], [5.769, 3.841, 24.438], [5.785, 5.765, 25.796], [3.837, 5.762, 27.178], [0.023, 7.676, 28.547], [1.912, 7.681, 29.952], [1.917, 1.897, 31.34], [0.024, 1.92, 32.717], [7.66, 3.849, 28.548], [1.914, 3.841, 29.953], [1.917, 5.784, 31.338], [7.679, 5.761, 32.692], [3.817, 7.675, 28.588], [5.768, 7.653, 29.935], [5.764, 1.945, 31.34], [3.817, 1.92, 32.719], [3.863, 3.85, 28.588], [5.769, 3.869, 29.937], [5.765, 5.739, 31.339], [3.844, 5.761, 32.693]]}, "superlattice_after_relaxing": {"cell_A": [[7.682, 0.0, 0.0], [0.0, 7.682, 0.0], [0.0, 0.0, 33.375]], "symbols": ["Si", "Ge", "Ge", "Si", "Si", "Si", "Ge", "Si", "Ge", "Ge", "Si", "Si", "Ge", "Ge", "Si", "Ge", "Ge", "Si", "Ge", "Si", "Ge", "Si", "Ge", "Ge", "Ge", "Ge", "Si", "Ge", "Ge", "Si", "Si", "Ge", "Si", "Ge", "Ge", "Si", "Ge", "Ge", "Si", "Si", "Ge", "Si", "Ge", "Si", "Ge", "Ge", "Si", "Ge", "Si", "Si", "Si", "Si", "Si", "Si", "Ge", "Si", "Si", "Ge", "Si", "Si", "Si", "Si", "Si", "Si", "Si", "Ge", "Ge", "Si", "Si", "Si", "Si", "Ge", "Si", "Si", "Si", "Si", "Si", "Si", "Si", "Ge", "Si", "Si", "Si", "Si", "Si", "Ge", "Si", "Si", "Si", "Ge", "Ge", "Si", "Si", "Si", "Si", "Si"], "positions_A": [[7.659, -0.005, 0.708], [1.89, 7.659, 2.123], [1.915, 1.909, 3.585], [7.673, 1.888, 4.975], [7.679, 7.667, 6.339], [1.887, 7.658, 7.729], [1.88, 1.878, 9.159], [7.671, 1.887, 10.588], [7.692, 3.844, 0.689], [1.911, 3.866, 2.166], [1.887, 5.775, 3.556], [7.672, 5.796, 4.92], [7.651, 3.856, 6.309], [1.908, 3.861, 7.757], [1.91, 5.797, 9.128], [7.673, 5.799, 10.532], [3.866, 7.67, 0.713], [5.79, 7.663, 2.111], [5.769, 1.878, 3.551], [3.851, 1.906, 4.953], [3.842, 0.013, 6.37], [5.794, 7.661, 7.73], [5.801, 1.913, 9.127], [3.85, 1.907, 10.559], [3.83, 3.851, 0.701], [5.77, 3.858, 2.146], [5.795, 5.799, 3.516], [3.85, 5.774, 4.895], [3.873, 3.826, 6.341], [5.776, 3.863, 7.756], [5.772, 5.771, 9.102], [3.849, 5.777, 10.499], [7.652, 0.013, 11.978], [1.885, 7.663, 13.392], [1.919, 1.922, 14.846], [7.678, 1.918, 16.24], [7.679, 3.827, 11.944], [1.91, 3.864, 13.407], [1.886, 5.764, 14.81], [7.685, 5.769, 16.195], [3.872, 7.665, 12.006], [5.796, 7.659, 13.397], [5.765, 1.884, 14.826], [3.846, 1.912, 16.233], [3.843, 3.859, 11.969], [5.771, 3.864, 13.418], [5.797, 5.794, 14.802], [3.839, 5.772, 16.172], [0.029, 7.674, 17.574], [1.92, 7.68, 18.968], [1.92, 1.901, 20.347], [0.025, 1.921, 21.723], [7.679, 7.674, 23.06], [1.914, 7.654, 24.415], [1.895, 1.925, 25.787], [7.658, 1.922, 27.194], [7.659, 3.852, 17.564], [1.922, 3.844, 18.953], [1.922, 5.782, 20.348], [7.678, 5.76, 21.694], [0.003, 3.849, 23.061], [1.914, 3.869, 24.414], [1.896, 5.758, 25.787], [0.003, 5.761, 27.168], [3.812, 7.693, 17.586], [5.761, 7.656, 18.943], [5.762, 1.948, 20.348], [3.817, 1.92, 21.728], [3.846, 7.675, 23.075], [5.77, 7.682, 24.432], [5.786, 1.918, 25.79], [3.867, 1.923, 27.199], [3.866, 3.833, 17.569], [5.762, 3.868, 18.937], [5.761, 5.737, 20.342], [3.846, 5.761, 21.703], [3.839, 3.848, 23.075], [5.77, 3.841, 24.431], [5.785, 5.764, 25.789], [3.836, 5.76, 27.171], [0.022, 7.676, 28.534], [1.911, 7.681, 29.936], [1.914, 1.887, 31.333], [0.02, 1.89, 32.71], [7.66, 3.848, 28.538], [1.909, 3.84, 29.952], [1.91, 5.793, 31.327], [7.681, 5.788, 32.69], [3.816, 7.674, 28.577], [5.768, 7.651, 29.922], [5.765, 1.942, 31.327], [3.819, 1.915, 32.697], [3.863, 3.85, 28.586], [5.773, 3.87, 29.929], [5.77, 5.741, 31.33], [3.841, 5.765, 32.663]]}, "run_times": ["r²SCAN+rVV10 relaxation of a strained layer in VASP, 2 runs (32 atoms): 880 to 1,274 s each on 16 vCPUs (Intel Xeon).", "r²SCAN and HSE06 levels of a strained layer in VASP, 2 runs (32 atoms): 629 to 2,419 s each on 16 vCPUs (AMD EPYC).", "r²SCAN levels of a strained layer, without and with spin–orbit coupling, in VASP, 2 runs (32 atoms): 395 to 833 s each on 16 vCPUs (AMD EPYC, Intel Xeon).", "r²SCAN relaxation of the superlattice in VASP (96 atoms): 686 s on 60 vCPUs (AMD EPYC)."]}